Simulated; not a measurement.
{"material": "amorphous Ge₀.₈Al₀.₂O₁.₉ on 4H-SiC", "family": "amorphous insulators on GaN and silicon carbide", "design": {"channel": "4H-SiC", "host": "Ge", "guest": "Al", "share": 0.2, "nitrogen": 0}, "what": "one periodic stack of amorphous Ge₀.₈Al₀.₂O₁.₉ and 4H-SiC(0001), with two interfaces", "formula": "Al8C120Ge32H24O88Si120", "method": "Quenched from the melt with the learned potential PET-MAD, and partly relaxed in r²SCAN with the channel's inner planes held. The barriers use this stack's line-up, HSE06 edges for the channel, and dielectric-dependent PBE0 edges for the vibrating glass. The channel is two mirrored halves, whose backs are capped with hydrogen and face each other across a gap.", "check_against_measurements": {"summary": "Barriers for holes were compared with 18 photoemission values from three groups, mostly of simple oxides on GaN. A change of insulator within one group's values was 0.63 eV off, against 1.03 eV for predicting no change, but among the metal oxides alone it was hardly better than predicting no change. Barriers for electrons failed the same check (1.6 eV off, no better than no change), and oxynitrides, the interface's own dipole and the other properties are unchecked.", "properties": {"barrier for holes": {"bar": "missed, with an error in a change of 0.63 eV, where 0.5 was allowed and predicting no change gives 1.03", "least_change_taken_as_resolved": "0.65 eV"}}, "failed": {"barrier for electrons": "an error in a change of 1.63 eV, against a bar of 0.50 and 1.60 for predicting no change"}}, "known_limit": "Against 12 measured cases on GaN and SiC, ten of this method's conduction edges were within about 0.8 eV, as often high as low. MgO's was about 3 eV too low, and that of an oxide of Al and Ti 1.5 eV too high. So a change in the barrier for electrons between insulators was no better than predicting none.", "caveats": ["By our own rule, a cell is partly crystallised if its cations' strongest Bragg peak is over half a perfect crystal's. Glassy ones have 0.15 to 0.4 of it, and some lie between.", "The hybrid's gaps of these glasses can miss those of real films by about 2 eV either way. Silica's is 9.9 eV against a measured 8.9 (Afanas'ev and Stesmans, 2000), and MgO's barriers on GaN are 2.3 eV for holes and 0.1 for electrons, against a measured 1.2 and 2.8 (Supardan and colleagues, 2019)."], "quench_ps": 14.4, "partly_crystallised": false, "strongest_bragg_peak_of_the_cations": 0.166, "barriers_ev": {"electrons": 0.081, "holes": 3.34}, "r2scan_gap_at_one_k_point_ev": 2.192, "largest_force_left_ev_angstrom": 0.734, "structure_from_learned_potential": {"lattice_angstrom": [[9.228, 5.328, 0.0], [-9.228, 5.328, 0.0], [0.0, 0.0, 47.752]], "sites_fractional": [["Si", 0.005, 0.5067, 0.574], ["Si", 0.1699, 0.838, 0.5728], ["Si", 0.9998, 0.0043, 0.5746], ["Si", 0.1711, 0.3438, 0.5755], ["Si", 0.3358, 0.6698, 0.5737], ["Si", 0.3315, 0.1684, 0.5733], ["Si", 0.5101, 0.5011, 0.5764], ["Si", 0.6661, 0.8433, 0.5748], ["Si", 0.4992, 0.0034, 0.574], ["Si", 0.6613, 0.33, 0.5728], ["Si", 0.8359, 0.6772, 0.5753], ["Si", 0.8376, 0.1777, 0.5735], ["C", 0.169, 0.6705, 0.56], ["C", 0.3343, 0.0031, 0.5597], ["C", 0.1652, 0.1723, 0.5619], ["C", 0.3416, 0.5041, 0.5618], ["C", 0.4998, 0.8375, 0.5609], ["C", 0.4999, 0.3354, 0.5598], ["C", 0.6687, 0.6742, 0.5621], ["C", 0.8345, 0.0068, 0.5612], ["C", 0.6676, 0.1685, 0.56], ["C", 0.8329, 0.5043, 0.563], ["C", 0.0016, 0.8382, 0.5607], ["C", 0.0046, 0.341, 0.5603], ["Si", 0.1671, 0.667, 0.521], ["Si", 0.3336, 0.0004, 0.5209], ["Si", 0.166, 0.1679, 0.5219], ["Si", 0.3353, 0.5003, 0.522], ["Si", 0.4998, 0.8338, 0.5214], ["Si", 0.4996, 0.3339, 0.5211], ["Si", 0.6665, 0.6679, 0.522], ["Si", 0.8335, 0.0011, 0.5216], ["Si", 0.6665, 0.1667, 0.521], ["Si", 0.8333, 0.501, 0.522], ["Si", 0.9999, 0.8341, 0.5213], ["Si", 0.0012, 0.3347, 0.5213], ["C", 0.1667, 0.5, 0.5081], ["C", 0.3333, 0.8333, 0.5081], ["C", 0.1667, 1.0, 0.5081], ["C", 0.3333, 0.3333, 0.5081], ["C", 0.5, 0.6667, 0.5081], ["C", 0.5, 0.1667, 0.5081], ["C", 0.6667, 0.5, 0.5081], ["C", 0.8333, 0.8333, 0.5081], ["C", 0.6667, 1.0, 0.5081], ["C", 0.8333, 0.3333, 0.5081], ["C", 0.0, 0.6667, 0.5081], ["C", 0.0, 0.1667, 0.5081], ["Si", 0.1667, 0.5, 0.4684], ["Si", 0.3333, 0.8333, 0.4684], ["Si", 0.1667, 1.0, 0.4684], ["Si", 0.3333, 0.3333, 0.4684], ["Si", 0.5, 0.6667, 0.4684], ["Si", 0.5, 0.1667, 0.4684], ["Si", 0.6667, 0.5, 0.4684], ["Si", 0.8333, 0.8333, 0.4684], ["Si", 0.6667, 1.0, 0.4684], ["Si", 0.8333, 0.3333, 0.4684], ["Si", 0.0, 0.6667, 0.4684], ["Si", 0.0, 0.1667, 0.4684], ["C", 0.1667, 0.6667, 0.4552], ["C", 0.3333, 0.0, 0.4552], ["C", 0.1667, 0.1667, 0.4552], ["C", 0.3333, 0.5, 0.4552], ["C", 0.5, 0.8333, 0.4552], ["C", 0.5, 0.3333, 0.4552], ["C", 0.6667, 0.6667, 0.4552], ["C", 0.8333, 0.0, 0.4552], ["C", 0.6667, 0.1667, 0.4552], ["C", 0.8333, 0.5, 0.4552], ["C", 0.0, 0.8333, 0.4552], ["C", 0.0, 0.3333, 0.4552], ["Si", 0.1667, 0.6667, 0.4157], ["Si", 0.3333, 0.0, 0.4157], ["Si", 0.1667, 0.1667, 0.4157], ["Si", 0.3333, 0.5, 0.4157], ["Si", 0.5, 0.8333, 0.4157], ["Si", 0.5, 0.3333, 0.4157], ["Si", 0.6667, 0.6667, 0.4157], ["Si", 0.8333, 0.0, 0.4157], ["Si", 0.6667, 0.1667, 0.4157], ["Si", 0.8333, 0.5, 0.4157], ["Si", 0.0, 0.8333, 0.4157], ["Si", 0.0, 0.3333, 0.4157], ["C", 1.0, 0.5, 0.4026], ["C", 0.1667, 0.8333, 0.4026], ["C", 0.0, 0.0, 0.4026], ["C", 0.1667, 0.3333, 0.4026], ["C", 0.3333, 0.6667, 0.4026], ["C", 0.3333, 0.1667, 0.4026], ["C", 0.5, 0.5, 0.4026], ["C", 0.6667, 0.8333, 0.4026], ["C", 0.5, 1.0, 0.4026], ["C", 0.6667, 0.3333, 0.4026], ["C", 0.8333, 0.6667, 0.4026], ["C", 0.8333, 0.1667, 0.4026], ["Si", 1.0, 0.5, 0.363], ["Si", 0.1667, 0.8333, 0.363], ["Si", 0.0, 0.0, 0.363], ["Si", 0.1667, 0.3333, 0.363], ["Si", 0.3333, 0.6667, 0.363], ["Si", 0.3333, 0.1667, 0.363], ["Si", 0.5, 0.5, 0.363], ["Si", 0.6667, 0.8333, 0.363], ["Si", 0.5, 1.0, 0.363], ["Si", 0.6667, 0.3333, 0.363], ["Si", 0.8333, 0.6667, 0.363], ["Si", 0.8333, 0.1667, 0.363], ["C", 0.1667, 0.6667, 0.3498], ["C", 0.3333, 0.0, 0.3498], ["C", 0.1667, 0.1667, 0.3498], ["C", 0.3333, 0.5, 0.3498], ["C", 0.5, 0.8333, 0.3498], ["C", 0.5, 0.3333, 0.3498], ["C", 0.6667, 0.6667, 0.3498], ["C", 0.8333, 0.0, 0.3498], ["C", 0.6667, 0.1667, 0.3498], ["C", 0.8333, 0.5, 0.3498], ["C", 0.0, 0.8333, 0.3498], ["C", 0.0, 0.3333, 0.3498], ["H", 0.1667, 0.6667, 0.3274], ["H", 0.3333, 0.0, 0.3274], ["H", 0.1667, 0.1667, 0.3274], ["H", 0.3333, 0.5, 0.3274], ["H", 0.5, 0.8333, 0.3274], ["H", 0.5, 0.3333, 0.3274], ["H", 0.6667, 0.6667, 0.3274], ["H", 0.8333, 0.0, 0.3274], ["H", 0.6667, 0.1667, 0.3274], ["H", 0.8333, 0.5, 0.3274], ["H", 0.0, 0.8333, 0.3274], ["H", 0.0, 0.3333, 0.3274], ["Si", 0.0052, 0.5038, 1.0], ["Si", 0.1633, 0.83, 0.9989], ["Si", 0.0009, 0.0018, 0.0018], ["Si", 0.1702, 0.3375, 0.0005], ["Si", 0.3352, 0.6682, 0.0009], ["Si", 0.3326, 0.169, 0.0007], ["Si", 0.5006, 0.504, 0.0013], ["Si", 0.671, 0.84, 0.0], ["Si", 0.5001, 0.0067, 0.9988], ["Si", 0.6675, 0.3392, 0.9989], ["Si", 0.8292, 0.6672, 1.0], ["Si", 0.8356, 0.17, 0.0014], ["C", 0.1689, 0.6692, 0.0136], ["C", 0.3308, 0.9996, 0.0124], ["C", 0.1681, 0.1696, 0.0135], ["C", 0.3346, 0.5025, 0.0147], ["C", 0.502, 0.8396, 0.0119], ["C", 0.5018, 0.3361, 0.0132], ["C", 0.666, 0.671, 0.0136], ["C", 0.8348, 0.0033, 0.0148], ["C", 0.667, 0.1721, 0.0124], ["C", 0.8344, 0.5011, 0.0124], ["C", 0.9992, 0.8327, 0.013], ["C", 0.0026, 0.3368, 0.0133], ["Si", 0.167, 0.6672, 0.0528], ["Si", 0.3326, 0.9993, 0.0523], ["Si", 0.167, 0.1674, 0.0529], ["Si", 0.3334, 0.5003, 0.0533], ["Si", 0.5004, 0.8348, 0.0522], ["Si", 0.5007, 0.3338, 0.0528], ["Si", 0.6666, 0.6678, 0.0528], ["Si", 0.8333, 0.0002, 0.0534], ["Si", 0.6664, 0.1678, 0.0524], ["Si", 0.8331, 0.4996, 0.0524], ["Si", 0.9999, 0.8329, 0.0526], ["Si", 0.0007, 0.3342, 0.0528], ["C", 0.1667, 0.5, 0.0658], ["C", 0.3333, 0.8333, 0.0658], ["C", 0.1667, 1.0, 0.0658], ["C", 0.3333, 0.3333, 0.0658], ["C", 0.5, 0.6667, 0.0658], ["C", 0.5, 0.1667, 0.0658], ["C", 0.6667, 0.5, 0.0658], ["C", 0.8333, 0.8333, 0.0658], ["C", 0.6667, 1.0, 0.0658], ["C", 0.8333, 0.3333, 0.0658], ["C", 0.0, 0.6667, 0.0658], ["C", 0.0, 0.1667, 0.0658], ["Si", 0.1667, 0.5, 0.1055], ["Si", 0.3333, 0.8333, 0.1055], ["Si", 0.1667, 1.0, 0.1055], ["Si", 0.3333, 0.3333, 0.1055], ["Si", 0.5, 0.6667, 0.1055], ["Si", 0.5, 0.1667, 0.1055], ["Si", 0.6667, 0.5, 0.1055], ["Si", 0.8333, 0.8333, 0.1055], ["Si", 0.6667, 1.0, 0.1055], ["Si", 0.8333, 0.3333, 0.1055], ["Si", 0.0, 0.6667, 0.1055], ["Si", 0.0, 0.1667, 0.1055], ["C", 0.1667, 0.6667, 0.1187], ["C", 0.3333, 0.0, 0.1187], ["C", 0.1667, 0.1667, 0.1187], ["C", 0.3333, 0.5, 0.1187], ["C", 0.5, 0.8333, 0.1187], ["C", 0.5, 0.3333, 0.1187], ["C", 0.6667, 0.6667, 0.1187], ["C", 0.8333, 0.0, 0.1187], ["C", 0.6667, 0.1667, 0.1187], ["C", 0.8333, 0.5, 0.1187], ["C", 0.0, 0.8333, 0.1187], ["C", 0.0, 0.3333, 0.1187], ["Si", 0.1667, 0.6667, 0.1582], ["Si", 0.3333, 0.0, 0.1582], ["Si", 0.1667, 0.1667, 0.1582], ["Si", 0.3333, 0.5, 0.1582], ["Si", 0.5, 0.8333, 0.1582], ["Si", 0.5, 0.3333, 0.1582], ["Si", 0.6667, 0.6667, 0.1582], ["Si", 0.8333, 0.0, 0.1582], ["Si", 0.6667, 0.1667, 0.1582], ["Si", 0.8333, 0.5, 0.1582], ["Si", 0.0, 0.8333, 0.1582], ["Si", 0.0, 0.3333, 0.1582], ["C", 1.0, 0.5, 0.1713], ["C", 0.1667, 0.8333, 0.1713], ["C", 0.0, 0.0, 0.1713], ["C", 0.1667, 0.3333, 0.1713], ["C", 0.3333, 0.6667, 0.1713], ["C", 0.3333, 0.1667, 0.1713], ["C", 0.5, 0.5, 0.1713], ["C", 0.6667, 0.8333, 0.1713], ["C", 0.5, 1.0, 0.1713], ["C", 0.6667, 0.3333, 0.1713], ["C", 0.8333, 0.6667, 0.1713], ["C", 0.8333, 0.1667, 0.1713], ["Si", 1.0, 0.5, 0.2109], ["Si", 0.1667, 0.8333, 0.2109], ["Si", 0.0, 0.0, 0.2109], ["Si", 0.1667, 0.3333, 0.2109], ["Si", 0.3333, 0.6667, 0.2109], ["Si", 0.3333, 0.1667, 0.2109], ["Si", 0.5, 0.5, 0.2109], ["Si", 0.6667, 0.8333, 0.2109], ["Si", 0.5, 1.0, 0.2109], ["Si", 0.6667, 0.3333, 0.2109], ["Si", 0.8333, 0.6667, 0.2109], ["Si", 0.8333, 0.1667, 0.2109], ["C", 0.1667, 0.6667, 0.2241], ["C", 0.3333, 0.0, 0.2241], ["C", 0.1667, 0.1667, 0.2241], ["C", 0.3333, 0.5, 0.2241], ["C", 0.5, 0.8333, 0.2241], ["C", 0.5, 0.3333, 0.2241], ["C", 0.6667, 0.6667, 0.2241], ["C", 0.8333, 0.0, 0.2241], ["C", 0.6667, 0.1667, 0.2241], ["C", 0.8333, 0.5, 0.2241], ["C", 0.0, 0.8333, 0.2241], ["C", 0.0, 0.3333, 0.2241], ["H", 0.1667, 0.6667, 0.2465], ["H", 0.3333, 0.0, 0.2465], ["H", 0.1667, 0.1667, 0.2465], ["H", 0.3333, 0.5, 0.2465], ["H", 0.5, 0.8333, 0.2465], ["H", 0.5, 0.3333, 0.2465], ["H", 0.6667, 0.6667, 0.2465], ["H", 0.8333, 0.0, 0.2465], ["H", 0.6667, 0.1667, 0.2465], ["H", 0.8333, 0.5, 0.2465], ["H", 0.0, 0.8333, 0.2465], ["H", 0.0, 0.3333, 0.2465], ["O", 0.6174, 0.7907, 0.7576], ["O", 0.8358, 0.5138, 0.7547], ["O", 0.3461, 0.1723, 0.8586], ["Ge", 0.7825, 0.9801, 0.8906], ["O", 0.6692, 0.6303, 0.7205], ["O", 0.8854, 0.0182, 0.7873], ["O", 0.0206, 0.837, 0.6547], ["O", 0.3322, 0.1598, 0.6066], ["O", 0.1112, 0.3349, 0.7056], ["O", 0.6793, 0.1826, 0.8419], ["O", 0.1869, 0.1789, 0.9055], ["O", 0.1888, 0.3516, 0.9665], ["Ge", 0.0755, 0.2249, 0.8854], ["O", 0.498, 0.0118, 0.608], ["O", 0.1912, 0.3254, 0.8565], ["O", 0.837, 0.6917, 0.61], ["O", 0.5004, 0.2752, 0.6513], ["O", 0.8072, 0.6501, 0.9668], ["Ge", 0.177, 0.5273, 0.626], ["O", 0.0657, 0.2984, 0.8049], ["O", 0.0632, 0.5629, 0.8052], ["Ge", 0.7377, 0.573, 0.6922], ["O", 0.4825, 0.8392, 0.6546], ["O", 0.3982, 0.6974, 0.8161], ["O", 0.7072, 0.802, 0.9025], ["O", 0.7155, 0.1106, 0.6545], ["O", 0.6343, 0.5176, 0.9108], ["Ge", 0.8505, 0.0163, 0.9531], ["Ge", 0.1859, 0.385, 0.7387], ["Ge", 0.8097, 0.6706, 0.8251], ["O", 0.2214, 0.6502, 0.706], ["O", 0.8386, 0.1625, 0.9675], ["O", 0.0785, 0.4453, 0.7549], ["O", 0.7955, 0.4174, 0.6477], ["Ge", 0.8349, 0.2807, 0.6384], ["Ge", 0.4838, 0.1726, 0.9487], ["O", 0.8098, 0.6881, 0.8614], ["Al", 0.3144, 0.0635, 0.7946], ["O", 0.557, 0.4255, 0.7644], ["O", 0.7087, 0.7345, 0.8067], ["Al", 0.0969, 0.7285, 0.7939], ["O", 0.9149, 0.5938, 0.9225], ["O", 0.9826, 0.7709, 0.8117], ["Ge", 0.897, 0.8494, 0.632], ["O", 0.6801, 0.5804, 0.6591], ["Ge", 0.2854, 0.2647, 0.8373], ["O", 0.4132, 0.4046, 0.8165], ["O", 0.5022, 0.0321, 0.9644], ["Ge", 0.3423, 0.5041, 0.9516], ["O", 0.4973, 0.7378, 0.7012], ["Ge", 0.3534, 0.7032, 0.6768], ["O", 0.453, 0.1678, 0.9134], ["O", 0.8074, 0.2923, 0.7874], ["Ge", 0.393, 0.1038, 0.7309], ["Ge", 0.4186, 0.8337, 0.7931], ["O", 0.1499, 0.2204, 0.7547], ["Ge", 0.0649, 0.1568, 0.7867], ["O", 0.9952, 0.0051, 0.9678], ["Ge", 0.6635, 0.3816, 0.7416], ["O", 0.353, 0.7478, 0.7611], ["O", 0.353, 0.9354, 0.7166], ["Ge", 0.5521, 0.3918, 0.8], ["O", 0.3373, 0.6549, 0.9668], ["O", 0.3406, 0.1741, 0.9665], ["O", 0.5423, 0.4934, 0.6101], ["Al", 0.6565, 0.1704, 0.8057], ["O", 0.635, 0.3017, 0.607], ["O", 0.1989, 0.6949, 0.6532], ["Ge", 0.1534, 0.3402, 0.6708], ["Ge", 0.9233, 0.6866, 0.7393], ["O", 0.676, 0.3977, 0.7052], ["Al", 0.7472, 0.5338, 0.9383], ["O", 0.4973, 0.2011, 0.8032], ["O", 0.0637, 0.3698, 0.8988], ["O", 0.4935, 0.5044, 0.9669], ["O", 0.2766, 0.8805, 0.8024], ["O", 0.1522, 0.8122, 0.9645], ["Ge", 0.59, 0.041, 0.864], ["O", 0.8455, 0.198, 0.6073], ["O", 0.6914, 0.8614, 0.9658], ["Ge", 0.6402, 0.4362, 0.634], ["O", 0.9024, 0.0639, 0.9194], ["Ge", 0.1781, 0.8431, 0.6425], ["O", 0.0202, 0.5139, 0.6084], ["O", 0.3212, 0.0152, 0.6535], ["O", 0.2812, 0.0562, 0.7598], ["O", 0.9905, 0.9961, 0.6089], ["O", 0.3592, 0.1966, 0.7057], ["Ge", 0.4606, 0.713, 0.8502], ["Al", 0.2712, 0.8167, 0.8876], ["Ge", 0.6607, 0.9306, 0.6424], ["O", 0.5739, 0.1923, 0.7444], ["O", 0.3282, 0.6666, 0.6077], ["O", 0.1873, 0.9151, 0.8973], ["O", 0.0194, 0.5114, 0.966], ["Al", 0.4572, 0.1327, 0.6251], ["O", 0.197, 0.214, 0.6615], ["Al", 0.2198, 0.5369, 0.8985], ["O", 0.354, 0.5241, 0.9165], ["Ge", 0.7774, 0.8383, 0.7759], ["O", 0.1919, 0.1249, 0.8092], ["O", 0.9231, 0.6808, 0.703], ["Ge", 0.2877, 0.1021, 0.8931], ["Ge", 0.9942, 0.3991, 0.7882], ["O", 0.6143, 0.887, 0.8549], ["O", 0.5094, 0.5903, 0.863], ["O", 0.2887, 0.5235, 0.6592], ["Ge", 0.5283, 0.6621, 0.7303], ["O", 0.905, 0.8209, 0.7558], ["O", 0.1987, 0.6797, 0.9159], ["Ge", 0.0689, 0.6577, 0.9422], ["O", 0.9288, 0.0787, 0.8674], ["O", 0.6495, 0.3412, 0.9619], ["Al", 0.3337, 0.1776, 0.6699], ["O", 0.7939, 0.8896, 0.6556], ["O", 0.5776, 0.991, 0.7951], ["Ge", 0.2588, 0.7693, 0.7333], ["O", 0.0209, 0.3654, 0.6523], ["O", 0.6764, 0.0632, 0.8964], ["O", 0.714, 0.4815, 0.8184], ["O", 0.1762, 0.371, 0.6093], ["O", 0.406, 0.9574, 0.868], ["O", 0.1014, 0.7408, 0.754], ["O", 0.3722, 0.5032, 0.7409], ["Ge", 0.6638, 0.641, 0.8846], ["O", 0.666, 0.8613, 0.6087], ["O", 0.1686, 0.8367, 0.6066], ["O", 0.3039, 0.6748, 0.8716]]}, "structure_after_r2scan": {"lattice_angstrom": [[9.228, 5.328, 0.0], [-9.228, 5.328, 0.0], [0.0, 0.0, 47.752]], "sites_fractional": [["Si", 0.0021, 0.5014, 0.5738], ["Si", 0.1677, 0.8325, 0.5727], ["Si", 0.9971, 0.9978, 0.575], ["Si", 0.1668, 0.3372, 0.5743], ["Si", 0.3329, 0.6658, 0.5732], ["Si", 0.3307, 0.1643, 0.5726], ["Si", 0.4991, 0.497, 0.5745], ["Si", 0.663, 0.8368, 0.5746], ["Si", 0.4991, 0.001, 0.5735], ["Si", 0.6632, 0.3332, 0.5728], ["Si", 0.8322, 0.6695, 0.5741], ["Si", 0.8337, 0.1726, 0.5739], ["C", 0.1665, 0.6665, 0.56], ["C", 0.3324, 0.9988, 0.5596], ["C", 0.163, 0.1667, 0.5619], ["C", 0.3353, 0.5001, 0.5606], ["C", 0.4982, 0.8341, 0.5608], ["C", 0.498, 0.3331, 0.5599], ["C", 0.6646, 0.6685, 0.5618], ["C", 0.8323, 0.0022, 0.5618], ["C", 0.6661, 0.168, 0.5605], ["C", 0.8332, 0.5018, 0.5618], ["C", 0.9998, 0.8336, 0.5609], ["C", 0.0001, 0.3351, 0.5603], ["Si", 0.1666, 0.6664, 0.5209], ["Si", 0.3333, 0.9994, 0.5208], ["Si", 0.1654, 0.1666, 0.5217], ["Si", 0.334, 0.4998, 0.5213], ["Si", 0.4995, 0.8333, 0.5213], ["Si", 0.4995, 0.3334, 0.5209], ["Si", 0.6659, 0.667, 0.5217], ["Si", 0.8333, 0.0005, 0.5217], ["Si", 0.6665, 0.1668, 0.5211], ["Si", 0.8337, 0.5005, 0.5215], ["Si", 0.9999, 0.8334, 0.5213], ["Si", 0.0001, 0.3336, 0.5212], ["C", 0.1667, 0.5, 0.5081], ["C", 0.3333, 0.8333, 0.5081], ["C", 0.1667, 1.0, 0.5081], ["C", 0.3333, 0.3333, 0.5081], ["C", 0.5, 0.6667, 0.5081], ["C", 0.5, 0.1667, 0.5081], ["C", 0.6667, 0.5, 0.5081], ["C", 0.8333, 0.8333, 0.5081], ["C", 0.6667, 1.0, 0.5081], ["C", 0.8333, 0.3333, 0.5081], ["C", 0.0, 0.6667, 0.5081], ["C", 0.0, 0.1667, 0.5081], ["Si", 0.1667, 0.5, 0.4684], ["Si", 0.3333, 0.8333, 0.4684], ["Si", 0.1667, 1.0, 0.4684], ["Si", 0.3333, 0.3333, 0.4684], ["Si", 0.5, 0.6667, 0.4684], ["Si", 0.5, 0.1667, 0.4684], ["Si", 0.6667, 0.5, 0.4684], ["Si", 0.8333, 0.8333, 0.4684], ["Si", 0.6667, 1.0, 0.4684], ["Si", 0.8333, 0.3333, 0.4684], ["Si", 0.0, 0.6667, 0.4684], ["Si", 0.0, 0.1667, 0.4684], ["C", 0.1667, 0.6667, 0.4552], ["C", 0.3333, 0.0, 0.4552], ["C", 0.1667, 0.1667, 0.4552], ["C", 0.3333, 0.5, 0.4552], ["C", 0.5, 0.8333, 0.4552], ["C", 0.5, 0.3333, 0.4552], ["C", 0.6667, 0.6667, 0.4552], ["C", 0.8333, 0.0, 0.4552], ["C", 0.6667, 0.1667, 0.4552], ["C", 0.8333, 0.5, 0.4552], ["C", 0.0, 0.8333, 0.4552], ["C", 0.0, 0.3333, 0.4552], ["Si", 0.1667, 0.6667, 0.4157], ["Si", 0.3333, 0.0, 0.4157], ["Si", 0.1667, 0.1667, 0.4157], ["Si", 0.3333, 0.5, 0.4157], ["Si", 0.5, 0.8333, 0.4157], ["Si", 0.5, 0.3333, 0.4157], ["Si", 0.6667, 0.6667, 0.4157], ["Si", 0.8333, 0.0, 0.4157], ["Si", 0.6667, 0.1667, 0.4157], ["Si", 0.8333, 0.5, 0.4157], ["Si", 0.0, 0.8333, 0.4157], ["Si", 0.0, 0.3333, 0.4157], ["C", 1.0, 0.5, 0.4026], ["C", 0.1667, 0.8333, 0.4026], ["C", 0.0, 0.0, 0.4026], ["C", 0.1667, 0.3333, 0.4026], ["C", 0.3333, 0.6667, 0.4026], ["C", 0.3333, 0.1667, 0.4026], ["C", 0.5, 0.5, 0.4026], ["C", 0.6667, 0.8333, 0.4026], ["C", 0.5, 1.0, 0.4026], ["C", 0.6667, 0.3333, 0.4026], ["C", 0.8333, 0.6667, 0.4026], ["C", 0.8333, 0.1667, 0.4026], ["Si", 1.0, 0.5, 0.363], ["Si", 0.1667, 0.8333, 0.363], ["Si", 0.0, 0.0, 0.363], ["Si", 0.1667, 0.3333, 0.363], ["Si", 0.3333, 0.6667, 0.363], ["Si", 0.3333, 0.1667, 0.363], ["Si", 0.5, 0.5, 0.363], ["Si", 0.6667, 0.8333, 0.363], ["Si", 0.5, 1.0, 0.363], ["Si", 0.6667, 0.3333, 0.363], ["Si", 0.8333, 0.6667, 0.363], ["Si", 0.8333, 0.1667, 0.363], ["C", 0.1667, 0.6667, 0.3498], ["C", 0.3333, 0.0, 0.3498], ["C", 0.1667, 0.1667, 0.3498], ["C", 0.3333, 0.5, 0.3498], ["C", 0.5, 0.8333, 0.3498], ["C", 0.5, 0.3333, 0.3498], ["C", 0.6667, 0.6667, 0.3498], ["C", 0.8333, 0.0, 0.3498], ["C", 0.6667, 0.1667, 0.3498], ["C", 0.8333, 0.5, 0.3498], ["C", 0.0, 0.8333, 0.3498], ["C", 0.0, 0.3333, 0.3498], ["H", 0.1667, 0.6667, 0.3274], ["H", 0.3333, 0.0, 0.3274], ["H", 0.1667, 0.1667, 0.3274], ["H", 0.3333, 0.5, 0.3274], ["H", 0.5, 0.8333, 0.3274], ["H", 0.5, 0.3333, 0.3274], ["H", 0.6667, 0.6667, 0.3274], ["H", 0.8333, 0.0, 0.3274], ["H", 0.6667, 0.1667, 0.3274], ["H", 0.8333, 0.5, 0.3274], ["H", 0.0, 0.8333, 0.3274], ["H", 0.0, 0.3333, 0.3274], ["Si", 0.0033, 0.4996, 0.0002], ["Si", 0.1622, 0.8262, 0.9985], ["Si", 0.0015, 0.9989, 0.0019], ["Si", 0.1687, 0.3338, 0.0007], ["Si", 0.3346, 0.6652, 0.0005], ["Si", 0.3321, 0.1661, 0.0004], ["Si", 0.5006, 0.5011, 0.0013], ["Si", 0.6696, 0.836, 0.0], ["Si", 0.4995, 0.0025, 0.999], ["Si", 0.6665, 0.335, 0.9991], ["Si", 0.828, 0.6633, 0.9997], ["Si", 0.8352, 0.1671, 0.0008], ["C", 0.1683, 0.6661, 0.0132], ["C", 0.3299, 0.9965, 0.0121], ["C", 0.1681, 0.1669, 0.0135], ["C", 0.3343, 0.4998, 0.0144], ["C", 0.5011, 0.836, 0.0118], ["C", 0.5012, 0.3333, 0.013], ["C", 0.6658, 0.6681, 0.0135], ["C", 0.8343, 0.0006, 0.0144], ["C", 0.667, 0.1686, 0.0121], ["C", 0.8336, 0.4983, 0.0124], ["C", 0.9985, 0.8294, 0.0126], ["C", 0.0012, 0.3332, 0.0132], ["Si", 0.167, 0.6668, 0.0526], ["Si", 0.3321, 0.9985, 0.0522], ["Si", 0.1672, 0.1669, 0.0529], ["Si", 0.3334, 0.5, 0.0532], ["Si", 0.5002, 0.8341, 0.0523], ["Si", 0.5005, 0.3333, 0.0527], ["Si", 0.6666, 0.6673, 0.0528], ["Si", 0.8333, 0.9999, 0.0532], ["Si", 0.6666, 0.1674, 0.0524], ["Si", 0.8329, 0.499, 0.0524], ["Si", 0.9997, 0.8321, 0.0524], ["Si", 0.0004, 0.3334, 0.0527], ["C", 0.1667, 0.5, 0.0658], ["C", 0.3333, 0.8333, 0.0658], ["C", 0.1667, 1.0, 0.0658], ["C", 0.3333, 0.3333, 0.0658], ["C", 0.5, 0.6667, 0.0658], ["C", 0.5, 0.1667, 0.0658], ["C", 0.6667, 0.5, 0.0658], ["C", 0.8333, 0.8333, 0.0658], ["C", 0.6667, 1.0, 0.0658], ["C", 0.8333, 0.3333, 0.0658], ["C", 0.0, 0.6667, 0.0658], ["C", 0.0, 0.1667, 0.0658], ["Si", 0.1667, 0.5, 0.1055], ["Si", 0.3333, 0.8333, 0.1055], ["Si", 0.1667, 1.0, 0.1055], ["Si", 0.3333, 0.3333, 0.1055], ["Si", 0.5, 0.6667, 0.1055], ["Si", 0.5, 0.1667, 0.1055], ["Si", 0.6667, 0.5, 0.1055], ["Si", 0.8333, 0.8333, 0.1055], ["Si", 0.6667, 1.0, 0.1055], ["Si", 0.8333, 0.3333, 0.1055], ["Si", 0.0, 0.6667, 0.1055], ["Si", 0.0, 0.1667, 0.1055], ["C", 0.1667, 0.6667, 0.1187], ["C", 0.3333, 0.0, 0.1187], ["C", 0.1667, 0.1667, 0.1187], ["C", 0.3333, 0.5, 0.1187], ["C", 0.5, 0.8333, 0.1187], ["C", 0.5, 0.3333, 0.1187], ["C", 0.6667, 0.6667, 0.1187], ["C", 0.8333, 0.0, 0.1187], ["C", 0.6667, 0.1667, 0.1187], ["C", 0.8333, 0.5, 0.1187], ["C", 0.0, 0.8333, 0.1187], ["C", 0.0, 0.3333, 0.1187], ["Si", 0.1667, 0.6667, 0.1582], ["Si", 0.3333, 0.0, 0.1582], ["Si", 0.1667, 0.1667, 0.1582], ["Si", 0.3333, 0.5, 0.1582], ["Si", 0.5, 0.8333, 0.1582], ["Si", 0.5, 0.3333, 0.1582], ["Si", 0.6667, 0.6667, 0.1582], ["Si", 0.8333, 0.0, 0.1582], ["Si", 0.6667, 0.1667, 0.1582], ["Si", 0.8333, 0.5, 0.1582], ["Si", 0.0, 0.8333, 0.1582], ["Si", 0.0, 0.3333, 0.1582], ["C", 1.0, 0.5, 0.1713], ["C", 0.1667, 0.8333, 0.1713], ["C", 0.0, 0.0, 0.1713], ["C", 0.1667, 0.3333, 0.1713], ["C", 0.3333, 0.6667, 0.1713], ["C", 0.3333, 0.1667, 0.1713], ["C", 0.5, 0.5, 0.1713], ["C", 0.6667, 0.8333, 0.1713], ["C", 0.5, 1.0, 0.1713], ["C", 0.6667, 0.3333, 0.1713], ["C", 0.8333, 0.6667, 0.1713], ["C", 0.8333, 0.1667, 0.1713], ["Si", 1.0, 0.5, 0.2109], ["Si", 0.1667, 0.8333, 0.2109], ["Si", 0.0, 0.0, 0.2109], ["Si", 0.1667, 0.3333, 0.2109], ["Si", 0.3333, 0.6667, 0.2109], ["Si", 0.3333, 0.1667, 0.2109], ["Si", 0.5, 0.5, 0.2109], ["Si", 0.6667, 0.8333, 0.2109], ["Si", 0.5, 1.0, 0.2109], ["Si", 0.6667, 0.3333, 0.2109], ["Si", 0.8333, 0.6667, 0.2109], ["Si", 0.8333, 0.1667, 0.2109], ["C", 0.1667, 0.6667, 0.2241], ["C", 0.3333, 0.0, 0.2241], ["C", 0.1667, 0.1667, 0.2241], ["C", 0.3333, 0.5, 0.2241], ["C", 0.5, 0.8333, 0.2241], ["C", 0.5, 0.3333, 0.2241], ["C", 0.6667, 0.6667, 0.2241], ["C", 0.8333, 0.0, 0.2241], ["C", 0.6667, 0.1667, 0.2241], ["C", 0.8333, 0.5, 0.2241], ["C", 0.0, 0.8333, 0.2241], ["C", 0.0, 0.3333, 0.2241], ["H", 0.1667, 0.6667, 0.2465], ["H", 0.3333, 0.0, 0.2465], ["H", 0.1667, 0.1667, 0.2465], ["H", 0.3333, 0.5, 0.2465], ["H", 0.5, 0.8333, 0.2465], ["H", 0.5, 0.3333, 0.2465], ["H", 0.6667, 0.6667, 0.2465], ["H", 0.8333, 0.0, 0.2465], ["H", 0.6667, 0.1667, 0.2465], ["H", 0.8333, 0.5, 0.2465], ["H", 0.0, 0.8333, 0.2465], ["H", 0.0, 0.3333, 0.2465], ["O", 0.6078, 0.7185, 0.7517], ["O", 0.8092, 0.4386, 0.7526], ["O", 0.3287, 0.1175, 0.8577], ["Ge", 0.7845, 0.9375, 0.8912], ["O", 0.6493, 0.5108, 0.7207], ["O", 0.8701, 0.9428, 0.7838], ["O", 0.0071, 0.7972, 0.6543], ["O", 0.334, 0.1544, 0.6059], ["O", 0.1049, 0.2802, 0.7036], ["O", 0.6661, 0.1163, 0.839], ["O", 0.185, 0.1487, 0.9043], ["O", 0.1863, 0.346, 0.9665], ["Ge", 0.0704, 0.1872, 0.8839], ["O", 0.4999, 0.0064, 0.6077], ["O", 0.176, 0.2756, 0.8534], ["O", 0.8276, 0.6741, 0.6088], ["O", 0.479, 0.2365, 0.6506], ["O", 0.8043, 0.6406, 0.9665], ["Ge", 0.174, 0.5135, 0.6252], ["O", 0.0448, 0.2258, 0.8024], ["O", 0.0417, 0.4912, 0.8025], ["Ge", 0.7535, 0.4556, 0.6814], ["O", 0.4784, 0.804, 0.6582], ["O", 0.3697, 0.6233, 0.8158], ["O", 0.707, 0.7568, 0.8998], ["O", 0.7132, 0.0698, 0.6566], ["O", 0.6231, 0.4763, 0.9108], ["Ge", 0.8502, 0.009, 0.9538], ["Ge", 0.1714, 0.3175, 0.7373], ["Ge", 0.7859, 0.5991, 0.8222], ["O", 0.2336, 0.5987, 0.7051], ["O", 0.8398, 0.158, 0.9665], ["O", 0.0578, 0.3719, 0.7527], ["O", 0.8029, 0.378, 0.6533], ["Ge", 0.831, 0.2399, 0.642], ["Ge", 0.4815, 0.1627, 0.9487], ["O", 0.7839, 0.6239, 0.8582], ["Al", 0.2913, 0.9914, 0.7949], ["O", 0.5271, 0.3558, 0.7641], ["O", 0.6868, 0.6573, 0.8017], ["Al", 0.0723, 0.655, 0.7908], ["O", 0.9074, 0.583, 0.9223], ["O", 0.9579, 0.6983, 0.8083], ["Ge", 0.8944, 0.8259, 0.6313], ["O", 0.6664, 0.5209, 0.6589], ["Ge", 0.2656, 0.2048, 0.8359], ["O", 0.3977, 0.3394, 0.8152], ["O", 0.502, 0.0246, 0.9644], ["Ge", 0.3407, 0.4976, 0.9523], ["O", 0.504, 0.6363, 0.6958], ["Ge", 0.3664, 0.6499, 0.6779], ["O", 0.4468, 0.1385, 0.9133], ["O", 0.7877, 0.2161, 0.7849], ["Ge", 0.368, 0.0402, 0.7318], ["Ge", 0.393, 0.7608, 0.7929], ["O", 0.1318, 0.1498, 0.7524], ["Ge", 0.0469, 0.0858, 0.7844], ["O", 0.9973, 0.0023, 0.9679], ["Ge", 0.6331, 0.3275, 0.7375], ["O", 0.3317, 0.6805, 0.7606], ["O", 0.3304, 0.8746, 0.7163], ["Ge", 0.5324, 0.3187, 0.7988], ["O", 0.3382, 0.6509, 0.9663], ["O", 0.3406, 0.1699, 0.9659], ["O", 0.5033, 0.4834, 0.6094], ["Al", 0.6365, 0.0979, 0.8032], ["O", 0.6519, 0.3283, 0.6074], ["O", 0.1856, 0.6537, 0.6524], ["Ge", 0.1505, 0.3031, 0.6688], ["Ge", 0.8919, 0.6042, 0.7349], ["O", 0.6635, 0.2995, 0.7019], ["Al", 0.74, 0.5162, 0.9392], ["O", 0.4755, 0.1277, 0.8024], ["O", 0.0519, 0.3292, 0.8964], ["O", 0.494, 0.5007, 0.9667], ["O", 0.2506, 0.807, 0.8018], ["O", 0.1495, 0.8041, 0.9638], ["Ge", 0.5773, 0.981, 0.8624], ["O", 0.8341, 0.1862, 0.6078], ["O", 0.6897, 0.8551, 0.9656], ["Ge", 0.5788, 0.404, 0.6306], ["O", 0.8983, 0.0298, 0.9195], ["Ge", 0.1615, 0.798, 0.6424], ["O", 0.018, 0.505, 0.6083], ["O", 0.3029, 0.9732, 0.6542], ["O", 0.2526, 0.9805, 0.7603], ["O", 0.9854, 0.9798, 0.6096], ["O", 0.3356, 0.1398, 0.7075], ["Ge", 0.4325, 0.6502, 0.8501], ["Al", 0.2597, 0.7778, 0.888], ["Ge", 0.6539, 0.893, 0.6438], ["O", 0.5465, 0.1357, 0.7443], ["O", 0.3257, 0.6554, 0.6073], ["O", 0.178, 0.8782, 0.8976], ["O", 0.0128, 0.5014, 0.966], ["Al", 0.4188, 0.0849, 0.6259], ["O", 0.1939, 0.1766, 0.6594], ["Al", 0.1995, 0.4998, 0.8997], ["O", 0.3424, 0.5009, 0.9169], ["Ge", 0.7624, 0.7647, 0.7715], ["O", 0.1725, 0.0593, 0.8084], ["O", 0.9133, 0.5892, 0.699], ["Ge", 0.2814, 0.0649, 0.8934], ["Ge", 0.9728, 0.3268, 0.7859], ["O", 0.5857, 0.8228, 0.8518], ["O", 0.4863, 0.5323, 0.8635], ["O", 0.2837, 0.4859, 0.6566], ["Ge", 0.5255, 0.5718, 0.7277], ["O", 0.8876, 0.7503, 0.7499], ["O", 0.1818, 0.6452, 0.9161], ["Ge", 0.0603, 0.6463, 0.9425], ["O", 0.9258, 0.0327, 0.867], ["O", 0.6481, 0.3329, 0.9616], ["Al", 0.3184, 0.1325, 0.6718], ["O", 0.7835, 0.8476, 0.6556], ["O", 0.553, 0.9178, 0.7928], ["Ge", 0.2415, 0.7071, 0.7328], ["O", 0.0166, 0.3244, 0.6521], ["O", 0.6688, 0.0091, 0.8941], ["O", 0.6962, 0.4098, 0.8166], ["O", 0.1714, 0.3589, 0.6082], ["O", 0.3979, 0.9165, 0.8695], ["O", 0.0755, 0.6636, 0.751], ["O", 0.355, 0.4392, 0.74], ["Ge", 0.6483, 0.5899, 0.8831], ["O", 0.6569, 0.8439, 0.6088], ["O", 0.177, 0.8362, 0.6069], ["O", 0.281, 0.6289, 0.8712]]}, "definitions": "The barrier for holes is the channel's valence edge less the insulator's, and that for electrons is the insulator's conduction edge less the channel's. By our own rule, the glass's valence edge passes over one filled level for every 20 anions, which in oxides usually puts it 0.2 to 0.7 eV under the highest, and with nitrogen can put it further. Its conduction edge passes over up to as many empty levels that are spread over fewer than ten atoms.", "run_times": ["r²SCAN and HSE06 on the channel's crystal (8 atoms): 8 s on 16 vCPUs (Intel Xeon).", "melt, quench and vibrations of the glass with PET-MAD, 6 runs (116 atoms): 2,200 to 2,791 s each on 4 vCPUs (AMD EPYC).", "r²SCAN relaxation of the glass in the DFT code, 6 runs (116 atoms): 243 to 450 s each on 16 vCPUs (Intel Xeon).", "levels of the glass in the DFT code, once with HSE06 and twice with dielectric-dependent PBE0, 6 runs (116 atoms): 543 to 1,738 s each on 16 vCPUs (Intel Xeon).", "melt and quench of the insulator on the channel with PET-MAD, 10 runs (296 atoms): 843 to 3,537 s each on 16 vCPUs (AMD EPYC, Intel Xeon).", "r²SCAN relaxation of the stack in the DFT code, 10 runs (392 atoms): 202 to 500 s each on 16 vCPUs (Intel Xeon)."]}